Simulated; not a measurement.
{"formula": "VGeSi", "space_group": "P3_212", "property": "magnetic ground state among collinear orders", "method": {"name": "r²SCAN", "program": "dft", "known_error": "On metals of V to Ni other than oxides and halides in our tests, it told rightly whether a magnet has a net moment or is an antiferromagnet in 82 of 96, made strong magnets' net moments 14% too large on average, and gave moments to 13 of 22 that have no magnetic order. Its competing phases and elements may have used any of our builds. Put on one zero, their energies agreed within 0.13 meV per atom in nine of ten, but about one magnetic run in fifty ended in another state."}, "notes": ["The moments are spins alone, and a site's is that within a sphere whose radius is about 0.4 of its atom's shortest bond.", "The polarisation is averaged over about 0.1 eV.", "Moments that are too large can reverse the polarisation's sign, as they do in iron.", "In our tests r²SCAN made most magnetic metals' net moments too large, a few by over half. A weak moment can be several times too large, and even a large one may not be real."], "caution": "Some of these results are doubtful; see the notes after them.", "values": {"magnetic_order": "ferromagnetic", "kind_of_order_is_decided_in_this_method": false, "net_moment_μB_per_formula_unit": 0.3, "magnetisation_T": 0.086, "site_moments_μB": {"V": 0.3}, "spin_polarisation_at_fermi_level_percent": 26, "list_of_orders": [{"order": "parallel spins", "energy_meV_per_magnetic_atom": 0}, {"order": "no moments", "energy_meV_per_magnetic_atom": 4.9}]}, "structure": {"cell": {"a": 4.653, "c": 6.457}, "sites": [["V", "3a", 0.1642, 0.8358, "2/3"], ["Ge", "3a", 0.5021, 0.4979, "2/3"], ["Si", "3a", 0.8312, 0.1688, "2/3"]], "relaxed_in": "r²SCAN", "starting_structure": "a calculated one from the Alexandria database"}, "ground_state": {"method": "r²SCAN", "program": "dft", "energy_above_hull_meV_per_atom": 109}, "notes_on_the_results": {"notes": ["By their coarse meshes of k-points, the list's energies can be several meV off.", "The magnetic order is undecided, since the lowest states are too close to rank with confidence. The values are for one of them. DFT often gives a metal weak moments that the real one lacks, so this one's may not be real.", "This is the lowest state found from seven collinear starts. The list's distances and energies, per V, are from rougher runs with fewer k-points, on the structure relaxed from parallel spins. With the two compared states relaxed and with the full k-points, the best other state lies 3.2 meV per V higher."]}}